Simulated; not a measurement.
{"formula": "Li2ZnSi", "space_group": "P6_3/mmc", "property": "plasma frequency and Fermi velocity", "method": {"name": "r²SCAN", "program": "The DFT code and BoltzTraP2 26.3.1", "known_error": "In our tests on 28 metals, its plasma frequencies missed the measured ones by 13% in the median and were mostly too high, most of all in the magnets Fe and FeSn, at 1.7 and 2.6 times the measured."}, "notes": ["BoltzTraP2 interpolated the bands from 864 irreducible k-points. The sums over the Fermi surface are at 300 K, without spin–orbit coupling. The plasma frequency is Drude's, unscreened. All electrons are taken to have one mean free path λ, which isn't calculated. Correlations that make electrons heavier are left out.", "The remaining notes are on the crystal's structure and ground state.", "A measured crystal that otherwise matches it is reported with a distortion to a lower symmetry, which the calculated one lacks."], "caution": "The crystal's structure or ground state is in some doubt; see the notes after the results.", "values": {"plasma_frequency_eV": 2.95, "rms_fermi_velocity_1e5_m_per_s": 7.74, "resistivity_times_mean_free_path_1e-16_ohm_m2": 44.5, "lowest_plasma_frequency_eV": 1.74, "highest_plasma_frequency_eV": 3.4, "resistivity_times_mean_free_path_along_best_axis_1e-16_ohm_m2": 33.2, "resistivity_times_mean_free_path_along_worst_axis_1e-16_ohm_m2": 138}, "structure": {"cell": {"a": 4.186, "c": 8.23}, "sites": [["Li", "4f", "1/3", "2/3", 0.5841], ["Zn", "2b", 0, 0, 0.25], ["Si", "2c", "1/3", "2/3", 0.25]], "relaxed_in": "r²SCAN", "starting_structure": "a measured one from the Crystallography Open Database"}, "ground_state": {"method": "r²SCAN", "program": "dft", "energy_above_hull_meV_per_atom": 0, "magnetic_order": "none"}, "notes_on_the_results": {"notes": ["The plasma frequency is 3.40 eV in the ab plane and 1.74 along c, with a root mean square of 2.95. On their own k-mesh, these sums have 0.087 states per eV and atom at the Fermi level.", "The resistivity times λ is 33.2 × 10⁻¹⁶ Ω m² in the ab plane and 138 along c, with a harmonic mean of 44.5.", "The remaining notes are on the crystal's structure and ground state.", "The crystal's relaxation began in space group P-3m1 with 16 atoms in the primitive cell, and ended within 0.03 Å of the higher symmetry of space group P6_3/mmc.", "Learned potentials relaxed some other structures of this formula and put them higher, and DFT didn't calculate them, so one may still be lower."]}, "run_times": {"this_property": ["r²SCAN single point with band energies, 2 runs (8 atoms, 500 k-points): 11 s (bands at 64 k-points) and 14 s (bands at 150 k-points) on 4 vCPUs (AMD EPYC).", "r²SCAN single point with band energies, 5 runs (8 atoms, 500 k-points): from 6 s (bands at 320 k-points) to 11 s (bands at 312 k-points) on 16 vCPUs (AMD EPYC), summing to 40 s.", "BoltzTraP2, band interpolation and Boltzmann transport, 4 runs (8 atoms, 5 bands): from 7 s (150 irreducible k-points) to 12 s (864 irreducible k-points) on 4 vCPUs (AMD EPYC), summing to 35 s.", "Together these used 15 vCPU-minutes."]}}